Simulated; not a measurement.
{"formula": "Sr2Rh4Sb3As", "space_group": "P-4m2", "property": "Mössbauer parameters", "of": {"nucleus": "121Sb"}, "method": {"name": "r²SCAN", "program": "dft", "known_error": "In our tests its isomer shifts missed 16 measured ones by 0.5 mm/s on average, and its quadrupole couplings missed 83 measured ones of various elements, three of them Sb's, by 10% in the median."}, "notes": ["The parameters are for atoms at rest. Velocities are for the γ ray of 37.13 keV. The coupling is eQVzz, for the ground level's tabulated quadrupole moment Q of −543 mb (Stone, IAEA, INDC(NDS)-0833, 2021). A site's number counts its element's sites in the structure's order.", "The hyperfine field rests on the calculated magnetic order, leaves out its orbital and dipolar parts, and isn't given as a value. At Sb in Pd₂MnSb it was 15% too large (Phys. Rev. C 13, OSTI 7362589).", "The isomer shift is against InSb, from the density at the nucleus by a straight line that is fitted to the measured shifts of 16 sites. In our tests that line put InSb itself at +0.47 mm/s, and not at zero. How well it ranks similar crystals hasn't been tested.", "Spin–orbit coupling is left out, which can move the gradients at and beside Sb. In our tests it moved some heavy elements' by next to nothing, and Bi's in Bi₂Se₃ by over half.", "The gradients are those of the magnetic state, whose order, uneven filling of the orbitals or slight distortion can give a site a gradient or an asymmetry that the structure's symmetry forbids."], "caution": "The crystal's structure or ground state is in some doubt; see the notes after the results.", "structure": {"cell": {"a": 4.537, "c": 10.393}, "sites": [["Sr", "2g", 0, 0.5, 0.2577], ["Rh", "1a", 0, 0, 0], ["Rh", "1b", 0.5, 0.5, 0], ["Rh", "2g", 0, 0.5, 0.6147], ["Sb", "1c", 0.5, 0.5, 0.5], ["Sb", "2g", 0, 0.5, 0.8688], ["As", "1d", 0, 0, 0.5]], "relaxed_in": "r²SCAN", "starting_structure": "a calculated one from the Alexandria database"}, "values": {"sites": {"Sb1": {"isomer_shift_mm_per_s": 1.28, "quadrupole_coupling_mm_per_s": 7.99, "Vzz_1e21_V_per_m2": -18.2, "asymmetry": 0, "Vzz_axis": "along c", "contact_hyperfine_field_T": null}, "Sb2": {"isomer_shift_mm_per_s": 1.73, "quadrupole_coupling_mm_per_s": 1.21, "Vzz_1e21_V_per_m2": -2.75, "asymmetry": 0.12, "Vzz_axis": "along c (towards a neighbouring Rh)", "contact_hyperfine_field_T": null}}, "mean_isomer_shift_mm_per_s": 1.58}, "ground_state": {"method": "r²SCAN", "program": "dft", "energy_above_hull_meV_per_atom": 23, "magnetic_order": "antiferromagnetic", "kind_of_order_is_decided_in_this_method": false}, "notes_on_the_results": {"notes": ["At Sb1 the calculation gives a contact hyperfine field of zero.", "At Sb2 the calculation gives a contact hyperfine field of size 4.2 T.", "By Löwdin's projections, Sb1's valence shell holds 1.47 s and 3.28 p electrons, of which the p orbital along the axis of Vzz holds 1.25 electrons, and the two across it 1.01 each on average; Sb2's valence shell holds 1.47 s and 3.39 p electrons, of which the p orbital along the axis of Vzz holds 1.13 electrons, and the two across it 1.13 each on average. These counts move charge from anions to cations, so they compare only between sites with like neighbours, and to about 0.03 electron. In our tests such counts followed large changes of a gradient, but not always those of about 10%. In a few test crystals an s electron was worth about −19 mm/s of shift, and a p electron +1.", "The remaining notes are on the crystal's structure and ground state.", "The magnetic order is undecided, since the lowest states are too close to rank with confidence. DFT often gives a metal weak moments that the real one lacks, so this one's may not be real."]}, "run_times": {"this_property": ["r²SCAN single point with electric field gradients, 2 runs (20 atoms, spin-polarised): 66 s (256 k-points) and 1.7 min (484 k-points) on 16 vCPUs (AMD EPYC).", "r²SCAN single point (20 atoms, 256 k-points, spin-polarised): 92 s on 16 vCPUs (AMD EPYC).", "Together these used 69 vCPU-minutes."]}}